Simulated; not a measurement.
{"formula": "WFeRh2", "space_group": "P4/mmm", "property": "magnetocrystalline anisotropy and orbital moments", "method": {"name": "r²SCAN with spin–orbit coupling, in the projected form, by second variation, summed by tetrahedra", "program": "dft", "known_error": "On 20 ferromagnetic metals in our tests, given their measured structures and orders, it had the measured easy direction for 16 and the anisotropy constant within a factor of two for 10, but another order can reverse its sign. r²SCAN has no unique form for spins that can tilt. On 60 random magnets with small cells, in the DFT code but with smearing, older PAW data and coarser k-meshes, the spin–orbit part in its multicollinear form, which we trust less, differed from the projected form's by a median of 21%, and had the other sign for 6. In the projected form, second variation came within 10% of self-consistent runs for 56 of the 58 of those that had both."}, "notes": ["The anisotropy field is 2K/M, the magnetic hardness is √(K/μ₀M²), and the bound on the energy product is for a coercivity as large as that field.", "With so heavy an element, second variation can be a third off a self-consistent result.", "The anisotropy is for 0 K, and includes the dipolar energy. We haven't tested the orbital moments against measurements.", "The remaining notes are on the crystal's structure and ground state.", "r²SCAN puts the magnetic metals Cr, Fe and Co too low in energy beside many of their compounds, so one that has been made can seem unstable, most of all where that element is among its competing phases.", "r²SCAN can give a metal moments that are too large, or that the real one lacks, and can choose the wrong order."], "structure": {"cell": {"a": 3.834, "c": 3.731}, "sites": [["W", "1a", 0, 0, 0], ["Fe", "1c", 0.5, 0.5, 0], ["Rh", "2e", 0, 0.5, 0.5]], "relaxed_in": "r²SCAN", "starting_structure": "a calculated one from the Alexandria database"}, "values": {"anisotropy_constant_MJ_per_m3": 1.86, "anisotropy_energy_meV_per_magnetic_atom": 0.64, "easy_axis": "c", "direction_is_clear_of_the_k_point_error": true, "anisotropy_field_T": 11, "magnetic_hardness_parameter": 3.72, "bound_on_the_energy_product_kJ_per_m3": 34, "spin_magnetisation_T": 0.41, "orbital_moments_μB": {"spins along c": {"W": -0.031, "Fe": 0.091, "Rh": -0.008}, "spins along a": {"W": -0.019, "Fe": 0.062, "Rh": -0.008}}}, "ground_state": {"method": "r²SCAN", "program": "dft", "energy_above_hull_meV_per_atom": 112, "magnetic_order": "ferrimagnetic"}, "notes_on_the_results": {"notes": ["Spin–orbit coupling is added to the collinear state by second variation. In r²SCAN the spin moments within atomic spheres are W −0.61, Fe 2.77, Rh 0.06 μB. The magnetic atoms are taken to be those of Fe.", "The easy axis is c. Spins at right angles to it, along a, cost 0.64 meV per magnetic atom more, so K = 1.86 MJ/m³, to within about 0.23 from the k-points and how they are summed.", "In meV per magnetic atom, the energy along a less that along c is made of +0.45 from spin–orbit coupling in second variation with smearing, +0.15 from removing the smearing and +0.03 from the dipolar fields between the atoms (without a sample's shape). Half the change in each element's spin–orbit energy is W −0.03, Fe +0.12, Rh −0.01. That splits what two elements cause together equally between them, and would add up to the first part if second order were exact. Here the shares add up to +0.08, which is far from it, so they are at best a rough guide to which element causes the anisotropy.", "Orbital moments are means over a site's atoms, projected on orthogonalised (Löwdin) atomic orbitals, in second variation, and positive where parallel to the atom's spin.", "The dipolar part is summed over the spin density of the run without spin–orbit coupling. It leaves out each atom's field on itself, taking an atom to be all the points that lie nearest to it.", "In its projected form, r²SCAN sees the spin density only along the direction that is being tested, so a tilt of the spins away from that direction has no exchange field.", "By the DFT code's own check, second variation's spin–orbit part may be off even in sign, through terms of higher order in the coupling or too coarse a k-mesh.", "The finest k-mesh has 18,522 points. The directions' energies are summed on it by tetrahedra, which have no smearing but converge more slowly with the k-mesh. The density, the spin and orbital moments and the elements' shares have a Gaussian smearing of 0.1 eV. The PAW data and the cutoff, of 561 eV, are the defaults of the DFT code."]}, "run_times": {"this_property": ["r²SCAN single point (4 atoms, 686 k-points, spin-polarised): 8 s on 4 vCPUs (Intel Xeon).", "NumPy and SciPy, dipolar sum over the spin density: 1 s on 4 vCPUs (Intel Xeon).", "r²SCAN single point with force-theorem magnetic anisotropy, continued from the converged state, 2 runs (4 atoms, 686 k-points, spin-polarised): 65 s (5,488-point k-mesh for the non-self-consistent bands) and 2.0 min (18,522-point k-mesh for the non-self-consistent bands) on 4 vCPUs (Intel Xeon).", "Together these used 13 vCPU-minutes."]}}